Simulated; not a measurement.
{"formula": "Cs2CuNbSe4", "space_group": "Fddd", "property": "relaxed structure and ground state", "method": {"name": "vdW-DF2", "program": "VASP 6.6.1", "in_general": "The crystal is relaxed with density functional theory in VASP, a plane-wave PAW code, using vdW-DF2, a nonlocal van der Waals functional, with spin. DFT starts from a learned potential's guess (PET-MAD or PET-OMat) where that lies near the starting structure, and from the starting structure too where the guess goes far. A few collinear magnetic orders are tried wherever a moment survives, and the relaxation keeps the starting symmetry unless such an order lowers it. All this is at 0 K, for perfectly ordered crystals, without zero-point energy, spin–orbit coupling or a Hubbard U. VASP gives the energies, forces and stresses, and our own optimiser moves the atoms and the cell, with the stress corrected for the finite cutoff."}, "structure": {"origin_choice": 2, "cell": {"a": 5.986, "b": 15.037, "c": 26.149}, "sites": [["Cs", "16g", 0.125, 0.125, 0.4467], ["Cu", "8a", 0.125, 0.125, 0.125], ["Nb", "8b", 0.125, 0.125, 0.625], ["Se", "32h", 0.1143, 0.2797, 0.9295]], "relaxed_in": "vdW-DF2", "starting_structure": "a measured one from the Crystallography Open Database", "before_relaxation": {"space_group": "Fddd", "origin_choice": 2, "cell": {"a": 5.804, "b": 14.486, "c": 25.418}, "sites": [["Cs", "16g", 0.125, 0.125, 0.4469], ["Cu", "8a", 0.125, 0.125, 0.125], ["Nb", "8b", 0.125, 0.125, 0.625], ["Se", "32h", 0.1181, 0.2796, 0.9292]]}}, "values": {"volume_Å3_per_atom": 36.77, "density_g_per_cm3": 4.17, "formation_energy_eV_per_atom": -1.096, "band_gap_eV": 1.59, "least_direct_gap_eV": 1.82, "magnetic_order": "none"}, "measured": ["Measured at 293 K: a = 5.804 Å, b = 14.486 Å and c = 25.418 Å (Rumpf et al., European Journal of Solid State and Inorganic Chemistry 34, 1187, 1997; COD 4030903). The relaxed volume is 10.1% larger. In the measured cell, the relaxed fractional coordinates put every atom within 0.03 Å of its measured place."], "notes_on_the_results": {"notes": ["Relaxed Cs₂CuNbSe₄: space group Fddd, 16 atoms in the primitive cell, 36.77 Å³ per atom, 4.17 g/cm³", "Neighbours: Cs has 8 Se at 3.77 to 4.04 Å. Cu has 4 Se at 2.55 Å and 2 Nb at 2.99 Å [CuSe₄ tetrahedron, angles 105 to 112°]. Nb has 4 Se at 2.48 Å and 2 Cu at 2.99 Å [NbSe₄ tetrahedron]. Se has 1 Nb at 2.48 Å, 1 Cu at 2.55 Å (Nb–Se–Cu 73°) and 4 Cs at 3.77 to 4.04 Å.", "Formation energy: −1.096 eV per atom, from bcc Cs (space group Im-3m), fcc Cu (space group Fm-3m), bcc Nb (space group Im-3m) and trigonal Se (space group P3_121).", "Magnetism: no moments survive from a start with parallel spins.", "Band gap (vdW-DF2): 1.59 eV, indirect, from a point near k = (0.53, 0.1, 0.91) to Γ. The least direct gap is 1.82 eV, at a point near k = (0.47, 0, 0). Here k is in the reciprocal axes of the conventional cell."]}, "run_times": {"this_calculation": ["VASP, vdW-DF2 single point (16 atoms, 12 k-points, spin-polarised, light settings): 1.9 min on 32 vCPUs (AMD EPYC).", "The learned potential PET-OMat, finite-difference Hessian to precondition DFT's relaxation, 2 runs (16 atoms): 12 to 13 s each on 4 vCPUs (AMD EPYC).", "VASP, vdW-DF2 relaxation, 2 runs (16 atoms): 7.3 min (12 k-points, 6 steps) and 7.6 min (40 k-points, 3 steps) on 32 vCPUs.", "VASP, vdW-DF2 single point with band energies (16 atoms, 20 k-points, bands at 108 k-points): 6.7 min on 32 vCPUs (AMD EPYC).", "Together these used 13 vCPU-hours."]}}